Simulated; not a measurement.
{"formula": "TiTa3O6", "space_group": "R-3", "property": "dielectric response", "method": {"name": "r²SCAN+U (U = 1.4 eV on Ti) perturbation theory, at 0 K", "program": "dft", "known_error": "In our tests against measurements, in r²SCAN without a U, electronic permittivities over 5, in transition metals' compounds, were typically 16% too high (12 crystals), and static ones from 20 to 40 were 16% off (20, mostly measured at room temperature)."}, "notes": ["In our tests on crystals that have gaps under 1.5 eV and no Pb or Bi, the electronic permittivity was up to 40% off.", "The indices and the reflectance, at normal incidence, hold well below the gap and above the vibrations, and the polarisability is by Clausius and Mossotti's relation. A single permittivity is a mean over directions, and the single index and the reflectance follow from the mean electronic permittivity. The principal indices are listed lowest first, and the birefringence is their spread.", "Tensors have x along a and y in the plane of a and b, and a Born tensor is that of the atom at its site's listed position, with a row for each direction of the field. An element's sites are numbered in the structure's order.", "The listed frequencies are harmonic, at Γ and transverse, with each degenerate set given once. Stability away from Γ wasn't calculated.", "The values leave out spin–orbit coupling.", "The remaining notes are on the crystal's structure and ground state.", "In our tests on oxides, the gap in r²SCAN with a U missed measured ones by 0.5 eV on average, and was about as often too wide as too narrow."], "caution": "Some of these results are doubtful; see the notes after them.", "values": {"static_permittivity": 21.1, "electronic_permittivity": 9.4, "ionic_permittivity": 11.7, "refractive_index": 3.07, "principal_refractive_indices": [2.856, 3.165, 3.165], "birefringence": 0.309, "reflectance_below_the_gap": 0.258, "electronic_polarisability_Å3_per_formula_unit": 22.9, "static_permittivity_tensor": [[24.2, 0, 0], [0, 24.2, 0], [0, 0, 14.9]], "electronic_permittivity_tensor": [[10.0, 0, 0], [0, 10.0, 0], [0, 0, 8.16]], "born_charges_e": [{"site": "Ti", "mean": 6.91, "tensor": [[8.11, -0.3, 0], [0.3, 8.11, 0], [0, 0, 4.52]]}, {"site": "Ta", "mean": 2.9, "tensor": [[1.89, 0.34, -0.69], [0.82, 3.57, 0.2], [-0.3, -0.57, 3.23]]}, {"site": "O1", "mean": -2.57, "tensor": [[-2.58, 0.85, 1.02], [0.83, -1.7, -0.49], [1.02, -0.13, -3.44]]}, {"site": "O2", "mean": -2.63, "tensor": [[-1.19, 0.09, -0.34], [-0.57, -5.4, 0.66], [-0.36, 1.19, -1.3]]}], "infrared_active_frequencies_cm-1": [156, 164, 211, 218, 257, 257, 278, 329, 337, 372, 419, 430, 450, 462, 567, 589, 650, 718], "permittivity_that_each_adds": [2.19, 0.17, 0.01, 0.95, 0.09, 0.68, 1.5, 0.14, 1.01, 0.28, 0.82, 0.5, 0.46, 0.12, 0.58, 0.61, 1.58, 0.02], "other_optical_frequencies_cm-1": [112, 125, 156, 167, 197, 234, 238, 261, 303, 318, 346, 388, 425, 429, 468, 473, 567, 591, 646, 730], "highest_polar_longitudinal_frequency_cm-1": 752}, "structure": {"cell": {"a": 7.911, "c": 14.429}, "sites": [["Ti", "6c", 0, 0, 0.2255], ["Ta", "18f", 0.0223, 0.2162, 0.4226], ["O", "18f", 0.0271, 0.2079, 0.6737], ["O", "18f", 0.0752, 0.2376, 0.1657]], "relaxed_in": "r²SCAN+U (U = 1.4 eV on Ti)", "starting_structure": "a guess, made by putting other elements into another crystal's structure, and relaxing or resizing it with learned potentials"}, "ground_state": {"method": "r²SCAN+U", "program": "dft", "energy_above_hull_meV_per_atom": 10, "magnetic_order": "none"}, "notes_on_the_results": {"notes": ["The k-mesh may be coarse for the vibrations. It wasn't refined further, since a small error in their forces would change the static permittivity by under 4%.", "The least direct gap is only 0.85 eV in r²SCAN+U, whose gaps are usually too narrow, so the electronic permittivity and the figures that grow with it may be too large. In our tests r²SCAN's ε∞ was 7% above measurement in GaAs, but 29% in Cu₂O, whose band edge has d states.", "Of the 11.7 that the ions add to the mean permittivity, 2.19 comes from the vibration at 156 cm⁻¹ (kinetic energy 80% Ta and 14% Ti), 1.58 from that at 650 cm⁻¹ (93% O) and 1.50 from that at 278 cm⁻¹ (49% Ti, 29% Ta and 22% O). The polar vibrations' mean frequency, weighted by what each adds and taken over inverse squares, is 257 cm⁻¹.", "The lowest optical vibration's kinetic energy is 86% Ta and 14% O, and the highest one's 99% O.", "The structure's symmetry forbids piezoelectricity."]}, "run_times": {"this_property": ["r²SCAN+U DFPT Γ-point phonons, permittivity and Born charges with their ground state (20 atoms, 80 k-points, further k-points of its own for the field's response): 2.8 min on 16 vCPUs (Intel Xeon)."]}}